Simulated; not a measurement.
{"formula": "Cs3Sr2CaF9", "space_group": "P-3m1", "property": "effective masses", "method": {"name": "r²SCAN without spin–orbit coupling or phonons, as the bare bands' conductivity masses, averaged over each edge's carriers at 300 K", "program": "The DFT code and BoltzTraP2 26.3.1", "known_error": "We have no test on bands as narrow as its holes', whose masses depend strongly on the functional, and whose real carriers often hop as small polarons, while in our tests the electrons' masses of 12 semiconductors were 8% off HSE06's."}, "notes": ["A carrier's mass is the harmonic mean over directions.", "The distance to the next band is the least at one k-point, among the states within 0.1 eV of the edge.", "The remaining notes are on the crystal's structure and ground state.", "The gap of a halide in r²SCAN is typically 25 to 35% too narrow, by our tests."], "structure": {"cell": {"a": 6.612, "c": 8.107}, "sites": [["Cs", "1a", 0, 0, 0], ["Cs", "2d", "1/3", "2/3", 0.3339], ["Sr", "2d", "1/3", "2/3", 0.8253], ["Ca", "1b", 0, 0, 0.5], ["F", "3e", 0.5, 0, 0], ["F", "6i", 0.1609, 0.8391, 0.6589]], "relaxed_in": "r²SCAN", "starting_structure": "a calculated one from the Alexandria database"}, "values": {"electron_mass_mₑ": 0.47, "electron_density_of_states_mass_mₑ": 0.46, "effective_density_of_conduction_states_at_300_K_per_cm3": 7.9e+18, "conduction_bottom_at": "Γ", "distance_to_the_next_conduction_band_eV": 1.03, "hole_mass_mₑ": 9.5, "hole_masses_by_direction_mₑ": {"in the ab plane": 9.2, "along c": 10}, "hole_density_of_states_mass_mₑ": 25, "effective_density_of_valence_states_at_300_K_per_cm3": 3.2e+21, "valence_top_at": "A", "distance_to_the_next_valence_band_eV": 0.0}, "ground_state": {"method": "r²SCAN", "program": "dft", "energy_above_hull_meV_per_atom": 13, "magnetic_order": "none"}, "notes_on_the_results": {"notes": ["Three bands meet at the valence top, to within 5 meV."]}, "run_times": {"this_property": ["r²SCAN single point with band energies (15 atoms, 36 k-points, bands at 31 k-points): 9 s on 4 vCPUs (AMD EPYC).", "r²SCAN single point with band energies, 4 runs (15 atoms, 36 k-points): from 11 s (bands at 141 k-points) to 54 s (bands at 320 k-points) on 16 vCPUs, summing to 1.8 min.", "BoltzTraP2, band interpolation and Boltzmann transport (15 atoms, 16 bands, 338 irreducible k-points): 7 s on 4 vCPUs (AMD EPYC).", "Together these used 30 vCPU-minutes."]}}